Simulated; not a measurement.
{"formula": "PdIn", "space_group": "P2_13", "property": "plasma frequency and Fermi velocity", "method": {"name": "r²SCAN", "program": "The DFT code and BoltzTraP2 26.3.1", "known_error": "In our tests on 28 metals, its plasma frequencies missed the measured ones by 13% in the median and were mostly too high, most of all in the magnets Fe and FeSn, at 1.7 and 2.6 times the measured."}, "notes": ["BoltzTraP2 interpolated the bands from 226 irreducible k-points. The sums over the Fermi surface are at 300 K, without spin–orbit coupling. The plasma frequency is Drude's, unscreened. All electrons are taken to have one mean free path λ, which isn't calculated. Correlations that make electrons heavier are left out."], "values": {"plasma_frequency_eV": 5.38, "rms_fermi_velocity_1e5_m_per_s": 7.86, "resistivity_times_mean_free_path_1e-16_ohm_m2": 14.0}, "structure": {"cell": {"a": 5.229}, "sites": [["Pd", "4a", 0.1036, 0.1036, 0.1036], ["In", "4a", 0.4074, 0.4074, 0.4074]], "relaxed_in": "r²SCAN", "starting_structure": "a calculated one from the Alexandria database"}, "ground_state": {"method": "r²SCAN", "program": "dft", "energy_above_hull_meV_per_atom": 0, "magnetic_order": "none"}, "notes_on_the_results": {"notes": ["On their own k-mesh, these sums have 0.32 states per eV and atom at the Fermi level."]}, "run_times": {"this_property": ["r²SCAN single point with band energies, 2 runs (8 atoms, 432 k-points): 17 s (bands at 38 k-points) and 24 s (bands at 90 k-points) on 4 vCPUs (AMD EPYC).", "r²SCAN single point with band energies, 3 runs (8 atoms, 432 k-points): from 14 s (bands at 226 k-points) to 21 s (bands at 320 k-points) on 16 vCPUs (AMD EPYC), summing to 56 s.", "BoltzTraP2, band interpolation and Boltzmann transport, 3 runs (8 atoms, 4 bands): from 7 s (90 irreducible k-points) to 8 s (38 irreducible k-points) on 4 vCPUs (AMD EPYC), summing to 22 s.", "Together these used 19 vCPU-minutes."]}}